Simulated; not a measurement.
{"material": "amorphous Er₀.₆Al₀.₄O₁.₅ on 4H-SiC", "family": "amorphous insulators on GaN and silicon carbide", "design": {"channel": "4H-SiC", "host": "Er", "guest": "Al", "share": 0.4, "nitrogen": 0}, "what": "one cell of amorphous Er₀.₆Al₀.₄O₁.₅", "formula": "Al17Er25O63", "method": "Quenched from the melt with the learned potential PET-MAD, which also gave the vibrations, and relaxed with its cell in r²SCAN (our DFT code). The gap with vibrations is from one snapshot, so its difference from the gap at rest is noisy. A gap is at Γ. It passes over one filled level for every 20 anions, and up to as many empty ones that are spread over fewer than ten atoms. The optical permittivity is from r²SCAN in VASP.", "check_against_measurements": {"summary": "Barriers for holes were compared with 18 photoemission values from three groups, mostly of simple oxides on GaN. A change of insulator within one group's values was 0.63 eV off, against 1.03 eV for predicting no change, but among the metal oxides alone it was hardly better than predicting no change. Barriers for electrons failed the same check (1.6 eV off, no better than no change), and oxynitrides, the interface's own dipole and the other properties are unchecked.", "properties": {"barrier for holes": {"bar": "missed, with an error in a change of 0.63 eV, where 0.5 was allowed and predicting no change gives 1.03", "least_change_taken_as_resolved": "0.65 eV"}}, "failed": {"barrier for electrons": "an error in a change of 1.63 eV, against a bar of 0.50 and 1.60 for predicting no change"}}, "known_limit": "Against 12 measured cases on GaN and SiC, ten of this method's conduction edges were within about 0.8 eV, as often high as low. MgO's was about 3 eV too low, and that of an oxide of Al and Ti 1.5 eV too high. So a change in the barrier for electrons between insulators was no better than predicting none. Where our DFT code holds a lanthanide's 4f shell in the core, it uses pslibrary's PAW files with an added f projector. That projector was set by agreement with VASP, so a repeat in VASP isn't wholly independent.", "caveats": ["The learned potential treated Er as Y. DFT has Er with its 4f shell in the core, so the edges leave out any 4f levels.", "By our own rule, a cell is partly crystallised if its cations' strongest Bragg peak is over half a perfect crystal's. Glassy ones have 0.15 to 0.4 of it, and some lie between.", "The hybrid's gaps of these glasses can miss those of real films by about 2 eV either way. Silica's is 9.9 eV against a measured 8.9 (Afanas'ev and Stesmans, 2000), and MgO's barriers on GaN are 2.3 eV for holes and 0.1 for electrons, against a measured 1.2 and 2.8 (Supardan and colleagues, 2019)."], "quench_ps": 14.1, "partly_crystallised": false, "density_g_cm3": 6.472, "optical_permittivity_zz": 3.254, "gap_ev": {"r2scan": 4.213, "hse06": 5.244, "dielectric_dependent_pbe0": 6.517, "dielectric_dependent_pbe0_with_vibrations": 6.133}, "cations": {"Al": {"anions_around": 4.235, "median_bond_angstrom": 1.778}, "Er": {"anions_around": 6.24, "median_bond_angstrom": 2.263}}, "largest_force_left_ev_angstrom": 0.055, "structure_from_learned_potential": {"lattice_angstrom": [[11.568, 0.0, 0.0], [0.0, 11.568, 0.0], [0.0, 0.0, 11.568]], "sites_fractional": [["O", 0.9094, 0.2516, 0.6827], ["Al", 0.2128, 0.846, 0.3323], ["Er", 0.3835, 0.1197, 0.9748], ["Er", 0.2307, 0.9738, 0.7773], ["Al", 0.4704, 0.779, 0.3906], ["O", 0.9487, 0.3349, 0.9211], ["O", 0.5326, 0.3133, 0.7514], ["Al", 0.0894, 0.449, 0.6105], ["O", 0.0259, 0.0888, 0.478], ["O", 0.5291, 0.9194, 0.3752], ["Er", 0.4844, 0.0875, 0.2775], ["O", 0.3637, 0.7241, 0.946], ["O", 0.7326, 0.3244, 0.5229], ["Al", 0.7138, 0.6952, 0.4864], ["O", 0.7598, 0.629, 0.609], ["O", 0.7774, 0.9761, 0.0418], ["O", 0.128, 0.3698, 0.0859], ["O", 0.7823, 0.4212, 0.7908], ["O", 0.177, 0.7931, 0.785], ["Er", 0.2132, 0.8021, 0.0137], ["O", 0.3429, 0.0912, 0.1567], ["O", 0.7599, 0.8384, 0.5192], ["Al", 0.9521, 0.3655, 0.7733], ["O", 0.6075, 0.0765, 0.1486], ["O", 0.1002, 0.1653, 0.1989], ["O", 0.6553, 0.1588, 0.3641], ["O", 0.8184, 0.083, 0.5564], ["Er", 0.5538, 0.3864, 0.1308], ["O", 0.3154, 0.2687, 0.6431], ["O", 0.265, 0.2225, 0.3611], ["O", 0.5571, 0.7048, 0.4976], ["Er", 0.7784, 0.5441, 0.9722], ["Er", 0.2939, 0.4051, 0.9928], ["Er", 0.8057, 0.8023, 0.711], ["O", 0.134, 0.5308, 0.2372], ["O", 0.2411, 0.9784, 0.9642], ["O", 0.329, 0.463, 0.4022], ["O", 0.5735, 0.1141, 0.6298], ["Er", 0.5065, 0.6637, 0.0523], ["O", 0.3997, 0.5138, 0.1261], ["Al", 0.2281, 0.112, 0.249], ["Er", 0.7125, 0.2563, 0.6986], ["O", 0.1953, 0.5558, 0.618], ["O", 0.6523, 0.405, 0.3015], ["O", 0.2265, 0.7787, 0.1976], ["O", 0.9557, 0.4912, 0.6713], ["Er", 0.0633, 0.195, 0.013], ["Al", 0.4522, 0.2023, 0.6815], ["O", 0.4676, 0.2777, 0.2625], ["Er", 0.1009, 0.3477, 0.2925], ["Er", 0.3063, 0.6021, 0.269], ["Al", 0.8179, 0.2797, 0.9806], ["O", 0.7691, 0.6524, 0.3544], ["O", 0.9764, 0.062, 0.8867], ["Er", 0.907, 0.2528, 0.4858], ["Er", 0.9374, 0.9171, 0.4539], ["O", 0.6928, 0.6142, 0.1267], ["Al", 0.8277, 0.051, 0.9202], ["O", 0.2582, 0.9417, 0.5921], ["O", 0.9278, 0.5402, 0.0966], ["Er", 0.2031, 0.1037, 0.5148], ["Er", 0.5704, 0.9765, 0.7675], ["O", 0.7978, 0.945, 0.3116], ["O", 0.5344, 0.0096, 0.9387], ["O", 0.0927, 0.8144, 0.4194], ["Er", 0.8088, 0.4905, 0.2501], ["Al", 0.2062, 0.2509, 0.7538], ["O", 0.5766, 0.5201, 0.9356], ["O", 0.7526, 0.1834, 0.8816], ["Al", 0.077, 0.5184, 0.0919], ["O", 0.5361, 0.539, 0.6845], ["O", 0.882, 0.1784, 0.0734], ["Er", 0.7834, 0.1017, 0.2101], ["Al", 0.8213, 0.5463, 0.7132], ["Er", 0.261, 0.6287, 0.8121], ["Al", 0.521, 0.6883, 0.6511], ["Al", 0.3828, 0.3242, 0.3753], ["Al", 0.6261, 0.3066, 0.4145], ["O", 0.3192, 0.7596, 0.4114], ["O", 0.3955, 0.0857, 0.7704], ["O", 0.0767, 0.3568, 0.4921], ["Er", 0.1996, 0.7665, 0.58], ["Al", 0.5158, 0.4547, 0.8127], ["O", 0.3591, 0.4638, 0.8168], ["O", 0.4419, 0.2955, 0.0105], ["Er", 0.3751, 0.4678, 0.5951], ["O", 0.2307, 0.2336, 0.903], ["O", 0.1647, 0.5878, 0.9847], ["O", 0.2389, 0.995, 0.3437], ["O", 0.9145, 0.3356, 0.3103], ["Al", 0.6268, 0.967, 0.0455], ["O", 0.7373, 0.3753, 0.0636], ["O", 0.1394, 0.1234, 0.7012], ["O", 0.4854, 0.3135, 0.4905], ["O", 0.9679, 0.8803, 0.639], ["Er", 0.9527, 0.0621, 0.6963], ["O", 0.5978, 0.8003, 0.7184], ["O", 0.4964, 0.7043, 0.2608], ["Er", 0.6891, 0.7766, 0.2331], ["Er", 0.6704, 0.008, 0.4825], ["O", 0.8328, 0.6516, 0.8242], ["O", 0.7704, 0.973, 0.793], ["O", 0.5943, 0.8278, 0.0815], ["O", 0.3694, 0.6888, 0.6554], ["O", 0.1105, 0.3663, 0.7421]]}, "structure_after_r2scan": {"lattice_angstrom": [[11.363, 0.065, 0.082], [0.065, 10.973, -0.111], [0.082, -0.111, 11.625]], "sites_fractional": [["O", 0.9083, 0.2488, 0.6864], ["Al", 0.1925, 0.8325, 0.3355], ["Er", 0.377, 0.0974, 0.99], ["Er", 0.2087, 0.9853, 0.7919], ["Al", 0.4543, 0.783, 0.3864], ["O", 0.9535, 0.328, 0.9187], ["O", 0.5388, 0.299, 0.7704], ["Al", 0.0706, 0.4671, 0.6101], ["O", 0.0196, 0.0986, 0.4926], ["O", 0.4949, 0.9374, 0.4056], ["Er", 0.5159, 0.068, 0.2668], ["O", 0.3743, 0.7379, 0.9541], ["O", 0.727, 0.3385, 0.5379], ["Al", 0.7151, 0.6984, 0.4475], ["O", 0.7453, 0.6299, 0.5774], ["O", 0.784, 0.9343, 0.0233], ["O", 0.1308, 0.3671, 0.0824], ["O", 0.775, 0.4082, 0.8], ["O", 0.174, 0.7952, 0.7987], ["Er", 0.2065, 0.7987, 0.0177], ["O", 0.3558, 0.0574, 0.1726], ["O", 0.7647, 0.8458, 0.4879], ["Al", 0.9406, 0.3741, 0.7752], ["O", 0.6441, 0.1455, 0.1328], ["O", 0.1121, 0.1632, 0.1949], ["O", 0.6594, 0.1549, 0.3802], ["O", 0.8043, 0.0862, 0.5669], ["Er", 0.5598, 0.3531, 0.1251], ["O", 0.3196, 0.2651, 0.6507], ["O", 0.2633, 0.2168, 0.3661], ["O", 0.5575, 0.6975, 0.4726], ["Er", 0.7714, 0.5517, 0.9598], ["Er", 0.2969, 0.4069, 0.99], ["Er", 0.8098, 0.7932, 0.6844], ["O", 0.1117, 0.5296, 0.2384], ["O", 0.2118, 0.9928, 0.9814], ["O", 0.3061, 0.4589, 0.3969], ["O", 0.5665, 0.1015, 0.6508], ["Er", 0.5036, 0.6645, 0.0747], ["O", 0.3994, 0.5031, 0.1296], ["Al", 0.2339, 0.0978, 0.2555], ["Er", 0.7129, 0.2367, 0.7016], ["O", 0.185, 0.5723, 0.6175], ["O", 0.6654, 0.4002, 0.297], ["O", 0.2051, 0.7724, 0.1965], ["O", 0.9252, 0.4924, 0.661], ["Er", 0.0756, 0.1808, 0.0112], ["Al", 0.4449, 0.1898, 0.7119], ["O", 0.4704, 0.2656, 0.264], ["Er", 0.1066, 0.3439, 0.2957], ["Er", 0.2942, 0.5982, 0.2658], ["Al", 0.8212, 0.2709, 0.9764], ["O", 0.7829, 0.6637, 0.3166], ["O", 0.9947, 0.042, 0.8733], ["Er", 0.904, 0.2634, 0.4981], ["Er", 0.9357, 0.9293, 0.4397], ["O", 0.693, 0.6677, 0.0877], ["Al", 0.8457, 0.0318, 0.9197], ["O", 0.243, 0.9397, 0.6066], ["O", 0.9242, 0.5606, 0.0828], ["Er", 0.2036, 0.1022, 0.5197], ["Er", 0.5837, 0.9686, 0.7928], ["O", 0.8578, 0.9736, 0.2773], ["O", 0.5356, 0.9833, 0.9684], ["O", 0.0692, 0.7941, 0.417], ["Er", 0.8205, 0.4851, 0.2333], ["Al", 0.1976, 0.2647, 0.7533], ["O", 0.574, 0.5046, 0.9545], ["O", 0.7504, 0.1644, 0.8848], ["Al", 0.0746, 0.5213, 0.0881], ["O", 0.5942, 0.5351, 0.7056], ["O", 0.8877, 0.1531, 0.0582], ["Er", 0.8121, 0.1536, 0.2293], ["Al", 0.766, 0.5303, 0.695], ["Er", 0.291, 0.6455, 0.8086], ["Al", 0.5548, 0.674, 0.63], ["Al", 0.3826, 0.3213, 0.3722], ["Al", 0.6286, 0.316, 0.421], ["O", 0.301, 0.7505, 0.4157], ["O", 0.3948, 0.0651, 0.7956], ["O", 0.0674, 0.3699, 0.4888], ["Er", 0.1571, 0.7735, 0.5843], ["Al", 0.526, 0.4507, 0.8202], ["O", 0.3674, 0.464, 0.8157], ["O", 0.4331, 0.2769, 0.0146], ["Er", 0.3589, 0.4714, 0.5846], ["O", 0.2292, 0.2329, 0.8961], ["O", 0.1738, 0.5925, 0.9881], ["O", 0.2042, 0.9876, 0.3556], ["O", 0.9112, 0.3163, 0.3041], ["Al", 0.6477, 0.9995, 0.0643], ["O", 0.7536, 0.3782, 0.0714], ["O", 0.1317, 0.1342, 0.697], ["O", 0.4847, 0.3399, 0.4856], ["O", 0.9794, 0.8654, 0.6254], ["Er", 0.9519, 0.0564, 0.6885], ["O", 0.6055, 0.8149, 0.6859], ["O", 0.4577, 0.7112, 0.2501], ["Er", 0.7766, 0.812, 0.1839], ["Er", 0.6468, 0.0043, 0.5046], ["O", 0.7979, 0.6494, 0.8023], ["O", 0.7845, 0.9607, 0.7852], ["O", 0.6179, 0.9126, 0.1866], ["O", 0.4012, 0.6533, 0.6524], ["O", 0.1022, 0.3873, 0.74]]}, "run_times": ["r²SCAN and HSE06 on the channel's crystal in our DFT code (8 atoms): 8 s on 16 vCPUs (Intel Xeon).", "melt, quench and vibrations of the glass with PET-MAD, 6 runs (105 atoms): 2,084 to 3,190 s each on 4 vCPUs (AMD EPYC).", "r²SCAN relaxation of the glass in our DFT code, 6 runs (105 atoms): 154 to 418 s each on 16 vCPUs (Intel Xeon).", "levels of the glass in our DFT code, once with HSE06 and twice with dielectric-dependent PBE0, 6 runs (105 atoms): 184 to 761 s each on 16 vCPUs (AMD EPYC, Intel Xeon).", "melt and quench of the insulator on the channel with PET-MAD, 10 runs (280 atoms): 566 to 3,637 s each on 16 vCPUs (AMD EPYC, Intel Xeon).", "r²SCAN relaxation of the stack in our DFT code, 10 runs (376 atoms): 188 to 374 s each on 16 vCPUs (AMD EPYC, Intel Xeon)."]}